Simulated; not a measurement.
{"formula": "In2GaAlS6", "space_group": "C2/c", "property": "spin–orbit splittings at the band edges", "method": {"name": "r²SCAN with spin–orbit coupling", "program": "dft", "known_error": "In our tests on 11 semiconductors with no atom heavier than tellurium, r²SCAN's split-off energies were typically 5% under the measured ones (in Carrier and Wei, arXiv:cond-mat/0403409), while its gaps are usually too narrow, and its spin splittings have had only one test against measurement (Sakano et al., arXiv:1205.3005)."}, "notes": ["The bands, and so the gap, were made self-consistent with spin–orbit coupling, with no atom moved.", "The crystal has an inversion, which with time reversal keeps every level twofold, so no band's spins are split.", "The remaining notes are on the crystal's structure and ground state.", "The gap in r²SCAN is typically 20 to 30% too narrow, by our tests."], "values": {"r²SCAN_gap_without_the_coupling_eV": 1.74, "r²SCAN_gap_with_the_coupling_eV": 1.74, "valence_top_at": "Γ", "conduction_bottom_at": "Γ", "valence_spin_splitting_meV": 0, "valence_spin_splitting_coefficient_α_eV_Å": 0, "conduction_spin_splitting_meV": 0, "conduction_spin_splitting_coefficient_α_eV_Å": 0}, "structure": {"cell": {"a": 11.557, "b": 15.7, "c": 5.907, "beta": 120.49}, "sites": [["In", "8f", 0.1293, 0.0845, 0.0802], ["Ga", "4e", 0, 0.3202, 0.25], ["Al", "4e", 0, 0.6745, 0.25], ["S", "8f", 0.1105, 0.4083, 0.6078], ["S", "8f", 0.1298, 0.0774, 0.6438], ["S", "8f", 0.131, 0.2515, 0.1239]], "relaxed_in": "r²SCAN", "starting_structure": "a calculated one from the Alexandria database"}, "ground_state": {"method": "r²SCAN", "program": "dft", "energy_above_hull_meV_per_atom": 56, "magnetic_order": "none"}, "notes_on_the_results": {"notes": ["Without the coupling, neither edge is a threefold level that lies clear of the other bands, so no split-off energy is given."]}, "run_times": {"this_property": ["r²SCAN+SOC single point with band energies (20 atoms, 24 k-points, with a search for the band edges over many further k-points): 22 s on 16 vCPUs (AMD EPYC)."]}}